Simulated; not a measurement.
{"formula": "PbCu6O2(SeO3)2Cl5", "space_group": "C2/m", "property": "effective masses", "method": {"name": "r²SCAN+rVV10 without spin–orbit coupling or phonons, as the bare bands' conductivity masses, averaged over each edge's carriers at 300 K", "program": "The DFT code and BoltzTraP2 26.3.1"}, "notes": ["A carrier's mass is the harmonic mean over directions.", "The distance to the next band is the least at one k-point, among the states within 0.1 eV of the edge.", "Spin–orbit coupling on its heavy atoms can change the masses markedly.", "The moments are held in their order, which a real crystal may have lost at 300 K. Another order, even of nearly the same energy, can halve or double a heavy mass.", "Values are capped at 50 mₑ. A heavier mass is only rough, and the interpolation's noise can make it far too light.", "Coordinates of k are in the reciprocal axes of the conventional cell.", "The remaining notes are on the crystal's structure and ground state.", "r²SCAN binds monovalent Cu in oxides too weakly against divalent Cu and the metal, by about 0.1 eV for each Cu atom in our test against measurement. So it makes Cu₂O unstable against CuO and Cu, though the real one is stable. r²SCAN binds monovalent Cu in halides too weakly against divalent Cu and the metal, by 0.3 to 0.5 eV for each Cu atom in our tests against measurement. So it makes the real CuCl, CuBr and CuI unstable, and halides with less Cu too stable.", "Without a U, the gap in r²SCAN+rVV10 of a compound with moments on an open d shell can be several times too narrow.", "r²SCAN+rVV10 can choose the wrong magnetic order, or give one to a crystal that really has none."], "caution": "Some of these results are doubtful; see the notes after them.", "structure": {"cell": {"a": 18.282, "b": 6.058, "c": 15.342, "beta": 119.24}, "sites": [["Pb", "4i", 0.2079, 0, 0.3611], ["Cu", "2a", 0, 0, 0], ["Cu", "2d", 0, 0.5, 0.5], ["Cu", "4i", 0.0681, 0, 0.4652], ["Cu", "4i", 0.3478, 0, 0.1634], ["Cu", "4i", 0.4391, 0, 0.0448], ["Cu", "8j", 0.0136, 0.2463, 0.2568], ["Se", "4i", 0.1302, 0, 0.7094], ["Se", "4i", 0.3556, 0, 0.7994], ["Cl", "4i", 0.0638, 0, 0.9185], ["Cl", "4i", 0.2122, 0, 0.5595], ["Cl", "4i", 0.234, 0, 0.1811], ["Cl", "4i", 0.3005, 0, 0.9915], ["Cl", "4i", 0.413, 0, 0.5522], ["O", "4i", 0.0544, 0, 0.5839], ["O", "4i", 0.0686, 0, 0.342], ["O", "4i", 0.4397, 0, 0.9183], ["O", "4i", 0.4589, 0, 0.1775], ["O", "8j", 0.0948, 0.2203, 0.746], ["O", "8j", 0.1176, 0.2836, 0.2506]], "relaxed_in": "r²SCAN+rVV10", "starting_structure": "a measured one from the Crystallography Open Database"}, "values": {"electron_mass_mₑ": 5.7, "electron_masses_by_direction_mₑ": {"along b": 2.4, "normal to the bc plane": 17, "along c": 23}, "electron_density_of_states_mass_mₑ": 4.3, "effective_density_of_conduction_states_at_300_K_per_cm3": 2.2e+20, "conduction_bottom_at": "Γ", "distance_to_the_next_conduction_band_of_its_spin_eV": 0.13, "hole_mass_mₑ": "over 50", "hole_masses_by_direction_mₑ": {"along b": "over 50", "at 17° from c": "over 50", "at 17° from the normal to the bc plane": "over 50"}, "hole_density_of_states_mass_mₑ": 17, "effective_density_of_valence_states_at_300_K_per_cm3": 1.7e+21, "valence_top_at": "zone-boundary point k = (0.5, 0.5, −0.5)", "distance_to_the_next_valence_band_of_its_spin_eV": 0.03}, "ground_state": {"method": "r²SCAN+rVV10", "program": "dft", "energy_above_hull_meV_per_atom": 16, "magnetic_order": "antiferromagnetic"}, "notes_on_the_results": {"notes": ["Holes, whose edge lies at the zone-boundary point k = (0.5, 0.5, −0.5): 59 mₑ along b, 150 at 17° from c and 340 at 17° from the normal to the bc plane, with a harmonic mean of 110. Their density-of-states mass, with all bands and valleys, is 16.6 mₑ. At the edge's own wavevector, the next band of its spin lies 0.09 eV lower. Among the states within 0.1 eV of the edge, that vertical distance falls to about 0.03 eV.", "The gap of these bands, 0.41 eV, is well under HSE06's, 2.37, but HSE06 can overstate the gaps of such compounds, so either may be the nearer.", "The remaining notes are on the crystal's structure and ground state.", "The ground state's band edges weren't searched for again with spin–orbit coupling, so its gap with that may be too wide."], "on_the_method": {"known_error": "We have no test on magnets or on bands as narrow as its electrons' and holes', whose masses depend strongly on the functional, and whose real carriers often hop as small polarons."}}, "run_times": {"this_property": ["r²SCAN+rVV10 single point with band energies, 6 runs (44 atoms, 72 k-points, spin-polarised): from 4.5 min to 15 min (both of those: bands at 160 k-points) on 16 vCPUs, summing to 41 min.", "BoltzTraP2, band interpolation and Boltzmann transport (44 atoms, 22 bands, 90 irreducible k-points): 6 s on 4 vCPUs (AMD EPYC).", "Together these used 11 vCPU-hours."]}}